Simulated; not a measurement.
{"material": "amorphous Hf₀.₉Ta₀.₁O₁.₄₉N₀.₃₇ on GaN", "family": "amorphous insulators on GaN and silicon carbide", "design": {"channel": "GaN", "host": "Hf", "guest": "Ta", "share": 0.1, "nitrogen": 0.2}, "what": "one periodic stack of amorphous Hf₀.₉Ta₀.₁O₁.₄₉N₀.₃₇ and GaN(0001), with two interfaces", "formula": "Ga120Hf34Ta4H18N136O63", "method": "Quenched from the melt with the learned potential PET-MAD, and partly relaxed in r²SCAN with the channel's inner planes held. The barriers use this stack's line-up, HSE06 edges for the channel, and dielectric-dependent PBE0 edges for the vibrating glass. The channel is two mirrored halves, whose backs are capped with hydrogen and face each other across a gap.", "check_against_measurements": {"summary": "Barriers for holes were compared with 18 photoemission values from three groups, mostly of simple oxides on GaN. A change of insulator within one group's values was 0.63 eV off, against 1.03 eV for predicting no change, but among the metal oxides alone it was hardly better than predicting no change. Barriers for electrons failed the same check (1.6 eV off, no better than no change), and oxynitrides, the interface's own dipole and the other properties are unchecked.", "properties": {"barrier for holes": {"bar": "missed, with an error in a change of 0.63 eV, where 0.5 was allowed and predicting no change gives 1.03", "least_change_taken_as_resolved": "0.65 eV"}}, "failed": {"barrier for electrons": "an error in a change of 1.63 eV, against a bar of 0.50 and 1.60 for predicting no change"}}, "known_limit": "Against 12 measured cases on GaN and SiC, ten of this method's conduction edges were within about 0.8 eV, as often high as low. MgO's was about 3 eV too low, and that of an oxide of Al and Ti 1.5 eV too high. So a change in the barrier for electrons between insulators was no better than predicting none.", "caveats": ["By our own rule, a cell is partly crystallised if its cations' strongest Bragg peak is over half a perfect crystal's. Glassy ones have 0.15 to 0.4 of it, and some lie between.", "The hybrid's gaps of these glasses can miss those of real films by about 2 eV either way. Silica's is 9.9 eV against a measured 8.9 (Afanas'ev and Stesmans, 2000), and MgO's barriers on GaN are 2.3 eV for holes and 0.1 for electrons, against a measured 1.2 and 2.8 (Supardan and colleagues, 2019)."], "against_photoemission": "This very pair wasn't compared. In the check's HfO₂ on GaN, the barrier for holes is 0.31 eV above the median of 2 series of measurements (whose values span 1.3 eV). Nitrogen moves the valence edge, and this design may miss by another amount.", "quench_ps": 13.8, "partly_crystallised": false, "strongest_bragg_peak_of_the_cations": 0.296, "barriers_ev": {"electrons": 0.926, "holes": 0.502}, "r2scan_gap_at_one_k_point_ev": 1.991, "largest_force_left_ev_angstrom": 0.064, "structure_from_learned_potential": {"lattice_angstrom": [[9.567, 5.524, 0.0], [-9.567, 5.524, 0.0], [0.0, 0.0, 44.469]], "sites_fractional": [["Ga", 0.0019, 0.4985, 0.6287], ["Ga", 0.1696, 0.8361, 0.6297], ["Ga", 0.0009, 0.9987, 0.6306], ["Ga", 0.1709, 0.3343, 0.6299], ["Ga", 0.3327, 0.6652, 0.6302], ["Ga", 0.3353, 0.1668, 0.6319], ["Ga", 0.5029, 0.4995, 0.6302], ["Ga", 0.6708, 0.8351, 0.6317], ["Ga", 0.5042, 0.0016, 0.6312], ["Ga", 0.6662, 0.3285, 0.631], ["Ga", 0.8349, 0.6652, 0.6307], ["Ga", 0.8345, 0.1692, 0.6314], ["N", 0.1687, 0.6678, 0.6158], ["N", 0.338, 0.0014, 0.6165], ["N", 0.1683, 0.1661, 0.6171], ["N", 0.3371, 0.5012, 0.6165], ["N", 0.5024, 0.8333, 0.6178], ["N", 0.5014, 0.3328, 0.6165], ["N", 0.6684, 0.6681, 0.6169], ["N", 0.8337, 0.0016, 0.6169], ["N", 0.6666, 0.1651, 0.6159], ["N", 0.833, 0.4975, 0.6169], ["N", 0.0008, 0.8308, 0.6161], ["N", 0.004, 0.3327, 0.6156], ["Ga", 0.1671, 0.6671, 0.5721], ["Ga", 0.3344, 0.0006, 0.5726], ["Ga", 0.1671, 0.1664, 0.5728], ["Ga", 0.3339, 0.5002, 0.5723], ["Ga", 0.5007, 0.8338, 0.573], ["Ga", 0.5, 0.3327, 0.5727], ["Ga", 0.6669, 0.6672, 0.5727], ["Ga", 0.8331, 0.0004, 0.5729], ["Ga", 0.6666, 0.1664, 0.5724], ["Ga", 0.8329, 0.4995, 0.5726], ["Ga", 0.0001, 0.8329, 0.5724], ["Ga", 0.0003, 0.3327, 0.5722], ["N", 0.0, 0.5, 0.5582], ["N", 0.1667, 0.8333, 0.5582], ["N", 0.0, 0.0, 0.5582], ["N", 0.1667, 0.3333, 0.5582], ["N", 0.3333, 0.6667, 0.5582], ["N", 0.3333, 0.1667, 0.5582], ["N", 0.5, 0.5, 0.5582], ["N", 0.6667, 0.8333, 0.5582], ["N", 0.5, 0.0, 0.5582], ["N", 0.6667, 0.3333, 0.5582], ["N", 0.8333, 0.6667, 0.5582], ["N", 0.8333, 0.1667, 0.5582], ["Ga", 0.0, 0.5, 0.5141], ["Ga", 0.1667, 0.8333, 0.5141], ["Ga", 0.0, 0.0, 0.5141], ["Ga", 0.1667, 0.3333, 0.5141], ["Ga", 0.3333, 0.6667, 0.5141], ["Ga", 0.3333, 0.1667, 0.5141], ["Ga", 0.5, 0.5, 0.5141], ["Ga", 0.6667, 0.8333, 0.5141], ["Ga", 0.5, 0.0, 0.5141], ["Ga", 0.6667, 0.3333, 0.5141], ["Ga", 0.8333, 0.6667, 0.5141], ["Ga", 0.8333, 0.1667, 0.5141], ["N", 0.1667, 0.6667, 0.4997], ["N", 0.3333, 1.0, 0.4997], ["N", 0.1667, 0.1667, 0.4997], ["N", 0.3333, 0.5, 0.4997], ["N", 0.5, 0.8333, 0.4997], ["N", 0.5, 0.3333, 0.4997], ["N", 0.6667, 0.6667, 0.4997], ["N", 0.8333, 1.0, 0.4997], ["N", 0.6667, 0.1667, 0.4997], ["N", 0.8333, 0.5, 0.4997], ["N", 0.0, 0.8333, 0.4997], ["N", 1.0, 0.3333, 0.4997], ["Ga", 0.1667, 0.6667, 0.4557], ["Ga", 0.3333, 1.0, 0.4557], ["Ga", 0.1667, 0.1667, 0.4557], ["Ga", 0.3333, 0.5, 0.4557], ["Ga", 0.5, 0.8333, 0.4557], ["Ga", 0.5, 0.3333, 0.4557], ["Ga", 0.6667, 0.6667, 0.4557], ["Ga", 0.8333, 1.0, 0.4557], ["Ga", 0.6667, 0.1667, 0.4557], ["Ga", 0.8333, 0.5, 0.4557], ["Ga", 0.0, 0.8333, 0.4557], ["Ga", 1.0, 0.3333, 0.4557], ["N", 0.0, 0.5, 0.4413], ["N", 0.1667, 0.8333, 0.4413], ["N", 0.0, 0.0, 0.4413], ["N", 0.1667, 0.3333, 0.4413], ["N", 0.3333, 0.6667, 0.4413], ["N", 0.3333, 0.1667, 0.4413], ["N", 0.5, 0.5, 0.4413], ["N", 0.6667, 0.8333, 0.4413], ["N", 0.5, 0.0, 0.4413], ["N", 0.6667, 0.3333, 0.4413], ["N", 0.8333, 0.6667, 0.4413], ["N", 0.8333, 0.1667, 0.4413], ["Ga", 0.0, 0.5, 0.3973], ["Ga", 0.1667, 0.8333, 0.3973], ["Ga", 0.0, 0.0, 0.3973], ["Ga", 0.1667, 0.3333, 0.3973], ["Ga", 0.3333, 0.6667, 0.3973], ["Ga", 0.3333, 0.1667, 0.3973], ["Ga", 0.5, 0.5, 0.3973], ["Ga", 0.6667, 0.8333, 0.3973], ["Ga", 0.5, 0.0, 0.3973], ["Ga", 0.6667, 0.3333, 0.3973], ["Ga", 0.8333, 0.6667, 0.3973], ["Ga", 0.8333, 0.1667, 0.3973], ["N", 0.1667, 0.6667, 0.3829], ["N", 0.3333, 1.0, 0.3829], ["N", 0.1667, 0.1667, 0.3829], ["N", 0.3333, 0.5, 0.3829], ["N", 0.5, 0.8333, 0.3829], ["N", 0.5, 0.3333, 0.3829], ["N", 0.6667, 0.6667, 0.3829], ["N", 0.8333, 1.0, 0.3829], ["N", 0.6667, 0.1667, 0.3829], ["N", 0.8333, 0.5, 0.3829], ["N", 0.0, 0.8333, 0.3829], ["N", 1.0, 0.3333, 0.3829], ["H", 0.3333, 1.0, 0.36], ["H", 0.1667, 0.1667, 0.36], ["H", 0.3333, 0.5, 0.36], ["H", 0.5, 0.8333, 0.36], ["H", 0.6667, 0.6667, 0.36], ["H", 0.6667, 0.1667, 0.36], ["H", 0.8333, 0.5, 0.36], ["H", 0.0, 0.8333, 0.36], ["H", 1.0, 0.3333, 0.36], ["Ga", 0.0003, 0.5029, 0.0018], ["Ga", 0.1672, 0.8356, 0.0016], ["Ga", 0.0047, 0.0041, 0.0028], ["Ga", 0.1672, 0.3369, 0.0022], ["Ga", 0.3325, 0.6686, 0.9988], ["Ga", 0.3306, 0.1711, 0.0], ["Ga", 0.5, 0.5029, 0.001], ["Ga", 0.6635, 0.8339, 0.0001], ["Ga", 0.498, 0.0021, 0.9995], ["Ga", 0.6693, 0.3413, 0.9989], ["Ga", 0.8378, 0.6746, 0.9998], ["Ga", 0.8328, 0.1621, 0.9963], ["N", 0.1672, 0.6686, 0.0151], ["N", 0.3325, 0.0057, 0.0145], ["N", 0.168, 0.1723, 0.0161], ["N", 0.3336, 0.5033, 0.015], ["N", 0.4989, 0.8354, 0.0147], ["N", 0.5013, 0.3355, 0.0141], ["N", 0.669, 0.6694, 0.014], ["N", 0.8332, 0.9992, 0.014], ["N", 0.6694, 0.1716, 0.0116], ["N", 0.8337, 0.5053, 0.0143], ["N", 0.0014, 0.836, 0.0156], ["N", 0.9953, 0.3312, 0.0137], ["Ga", 0.1674, 0.667, 0.0587], ["Ga", 0.3336, 0.0011, 0.0583], ["Ga", 0.1676, 0.1676, 0.0593], ["Ga", 0.3335, 0.5009, 0.0586], ["Ga", 0.4996, 0.8333, 0.0582], ["Ga", 0.5004, 0.3334, 0.0582], ["Ga", 0.6675, 0.6674, 0.0582], ["Ga", 0.8329, 0.0002, 0.0581], ["Ga", 0.6676, 0.1675, 0.0571], ["Ga", 0.8331, 0.5008, 0.0583], ["Ga", 0.0001, 0.8332, 0.0591], ["Ga", 0.9984, 0.3321, 0.0581], ["N", 0.0, 0.5, 0.0728], ["N", 0.1667, 0.8333, 0.0728], ["N", 0.0, 0.0, 0.0728], ["N", 0.1667, 0.3333, 0.0728], ["N", 0.3333, 0.6667, 0.0728], ["N", 0.3333, 0.1667, 0.0728], ["N", 0.5, 0.5, 0.0728], ["N", 0.6667, 0.8333, 0.0728], ["N", 0.5, 0.0, 0.0728], ["N", 0.6667, 0.3333, 0.0728], ["N", 0.8333, 0.6667, 0.0728], ["N", 0.8333, 0.1667, 0.0728], ["Ga", 0.0, 0.5, 0.1168], ["Ga", 0.1667, 0.8333, 0.1168], ["Ga", 0.0, 0.0, 0.1168], ["Ga", 0.1667, 0.3333, 0.1168], ["Ga", 0.3333, 0.6667, 0.1168], ["Ga", 0.3333, 0.1667, 0.1168], ["Ga", 0.5, 0.5, 0.1168], ["Ga", 0.6667, 0.8333, 0.1168], ["Ga", 0.5, 0.0, 0.1168], ["Ga", 0.6667, 0.3333, 0.1168], ["Ga", 0.8333, 0.6667, 0.1168], ["Ga", 0.8333, 0.1667, 0.1168], ["N", 0.1667, 0.6667, 0.1312], ["N", 0.3333, 1.0, 0.1312], ["N", 0.1667, 0.1667, 0.1312], ["N", 0.3333, 0.5, 0.1312], ["N", 0.5, 0.8333, 0.1312], ["N", 0.5, 0.3333, 0.1312], ["N", 0.6667, 0.6667, 0.1312], ["N", 0.8333, 1.0, 0.1312], ["N", 0.6667, 0.1667, 0.1312], ["N", 0.8333, 0.5, 0.1312], ["N", 0.0, 0.8333, 0.1312], ["N", 1.0, 0.3333, 0.1312], ["Ga", 0.1667, 0.6667, 0.1752], ["Ga", 0.3333, 1.0, 0.1752], ["Ga", 0.1667, 0.1667, 0.1752], ["Ga", 0.3333, 0.5, 0.1752], ["Ga", 0.5, 0.8333, 0.1752], ["Ga", 0.5, 0.3333, 0.1752], ["Ga", 0.6667, 0.6667, 0.1752], ["Ga", 0.8333, 1.0, 0.1752], ["Ga", 0.6667, 0.1667, 0.1752], ["Ga", 0.8333, 0.5, 0.1752], ["Ga", 0.0, 0.8333, 0.1752], ["Ga", 1.0, 0.3333, 0.1752], ["N", 0.0, 0.5, 0.1896], ["N", 0.1667, 0.8333, 0.1896], ["N", 0.0, 0.0, 0.1896], ["N", 0.1667, 0.3333, 0.1896], ["N", 0.3333, 0.6667, 0.1896], ["N", 0.3333, 0.1667, 0.1896], ["N", 0.5, 0.5, 0.1896], ["N", 0.6667, 0.8333, 0.1896], ["N", 0.5, 0.0, 0.1896], ["N", 0.6667, 0.3333, 0.1896], ["N", 0.8333, 0.6667, 0.1896], ["N", 0.8333, 0.1667, 0.1896], ["Ga", 0.0, 0.5, 0.2336], ["Ga", 0.1667, 0.8333, 0.2336], ["Ga", 0.0, 0.0, 0.2336], ["Ga", 0.1667, 0.3333, 0.2336], ["Ga", 0.3333, 0.6667, 0.2336], ["Ga", 0.3333, 0.1667, 0.2336], ["Ga", 0.5, 0.5, 0.2336], ["Ga", 0.6667, 0.8333, 0.2336], ["Ga", 0.5, 0.0, 0.2336], ["Ga", 0.6667, 0.3333, 0.2336], ["Ga", 0.8333, 0.6667, 0.2336], ["Ga", 0.8333, 0.1667, 0.2336], ["N", 0.1667, 0.6667, 0.248], ["N", 0.3333, 1.0, 0.248], ["N", 0.1667, 0.1667, 0.248], ["N", 0.3333, 0.5, 0.248], ["N", 0.5, 0.8333, 0.248], ["N", 0.5, 0.3333, 0.248], ["N", 0.6667, 0.6667, 0.248], ["N", 0.8333, 1.0, 0.248], ["N", 0.6667, 0.1667, 0.248], ["N", 0.8333, 0.5, 0.248], ["N", 0.0, 0.8333, 0.248], ["N", 1.0, 0.3333, 0.248], ["H", 0.3333, 1.0, 0.271], ["H", 0.1667, 0.1667, 0.271], ["H", 0.3333, 0.5, 0.271], ["H", 0.5, 0.8333, 0.271], ["H", 0.6667, 0.6667, 0.271], ["H", 0.6667, 0.1667, 0.271], ["H", 0.8333, 0.5, 0.271], ["H", 0.0, 0.8333, 0.271], ["H", 1.0, 0.3333, 0.271], ["O", 0.0547, 0.0177, 0.9622], ["Hf", 0.7088, 0.2972, 0.8843], ["Ta", 0.1355, 0.1816, 0.932], ["O", 0.5171, 0.0027, 0.6753], ["Hf", 0.489, 0.3368, 0.9323], ["O", 0.8765, 0.7009, 0.9576], ["O", 0.4991, 0.5098, 0.9594], ["Hf", 0.0367, 0.8638, 0.9313], ["O", 0.8076, 0.6508, 0.6726], ["O", 0.3321, 0.8234, 0.7178], ["O", 0.004, 0.6562, 0.7833], ["O", 0.2064, 0.002, 0.73], ["Hf", 0.5712, 0.5798, 0.7598], ["N", 0.3193, 0.6575, 0.9565], ["Hf", 0.3469, 0.318, 0.8149], ["N", 0.4967, 0.1569, 0.7293], ["O", 0.1564, 0.2656, 0.8419], ["Hf", 0.3487, 0.0995, 0.8821], ["O", 0.934, 0.8583, 0.792], ["O", 0.027, 0.5042, 0.6701], ["O", 0.9409, 0.9408, 0.7343], ["O", 0.4879, 0.843, 0.9064], ["Hf", 0.6266, 0.3035, 0.7629], ["Hf", 0.1197, 0.7323, 0.8753], ["O", 0.467, 0.4298, 0.8497], ["N", 0.3257, 0.8136, 0.8474], ["Ta", 0.7317, 0.2037, 0.8223], ["Hf", 0.4122, 0.6522, 0.8102], ["O", 0.8901, 0.2074, 0.7292], ["O", 0.7177, 0.6546, 0.7253], ["N", 0.2853, 0.2228, 0.9029], ["Hf", 0.9598, 0.1408, 0.8716], ["O", 0.1944, 0.2711, 0.7294], ["O", 0.205, 0.5984, 0.7973], ["O", 0.72, 0.3696, 0.8401], ["O", 0.6242, 0.9703, 0.7278], ["Hf", 0.0429, 0.849, 0.7543], ["O", 0.7706, 0.6702, 0.8363], ["O", 0.6932, 0.5112, 0.7813], ["O", 0.1684, 0.1425, 0.7833], ["O", 0.9732, 0.962, 0.6703], ["Hf", 0.7705, 0.9628, 0.9266], ["N", 0.9736, 0.0144, 0.9104], ["O", 0.5712, 0.7426, 0.8463], ["O", 0.7532, 0.0439, 0.8869], ["N", 0.8966, 0.259, 0.8443], ["O", 0.6555, 0.3178, 0.673], ["Hf", 0.6639, 0.476, 0.6986], ["Hf", 0.8543, 0.5295, 0.9328], ["O", 0.502, 0.483, 0.6726], ["Hf", 0.9964, 0.1561, 0.7577], ["O", 0.026, 0.5687, 0.8395], ["N", 0.608, 0.7582, 0.7837], ["Hf", 0.0879, 0.4148, 0.8234], ["Hf", 0.8352, 0.8281, 0.6968], ["O", 0.8829, 0.3877, 0.9088], ["O", 0.2942, 0.121, 0.8395], ["O", 0.2065, 0.9181, 0.7868], ["Ta", 0.9531, 0.5188, 0.7474], ["Hf", 0.6896, 0.1772, 0.7034], ["O", 0.3249, 0.2107, 0.959], ["Hf", 0.1543, 0.6742, 0.697], ["Hf", 0.4924, 0.8052, 0.7], ["N", 0.5261, 0.2012, 0.9063], ["Hf", 0.5376, 0.9038, 0.8631], ["N", 0.0898, 0.4972, 0.7272], ["Hf", 0.3282, 0.8329, 0.9351], ["Hf", 0.1262, 0.4735, 0.931], ["O", 0.3368, 0.1509, 0.6726], ["Hf", 0.0134, 0.3347, 0.6941], ["Hf", 0.3494, 0.0146, 0.6985], ["O", 0.5873, 0.1173, 0.8543], ["O", 0.4845, 0.487, 0.9044], ["O", 0.6459, 0.8169, 0.9582], ["N", 0.2181, 0.9152, 0.9021], ["N", 0.3939, 0.4825, 0.7882], ["O", 0.1889, 0.8411, 0.6712], ["O", 0.4506, 0.6305, 0.7242], ["N", 0.7723, 0.3919, 0.7272], ["N", 0.8332, 0.2009, 0.6724], ["Hf", 0.8473, 0.5551, 0.8153], ["O", 0.6665, 0.8272, 0.6757], ["O", 0.9462, 0.7017, 0.9011], ["Hf", 0.6087, 0.9452, 0.7726], ["O", 0.0896, 0.8219, 0.8368], ["O", 0.1485, 0.6452, 0.9107], ["O", 0.6307, 0.1369, 0.783], ["O", 0.1649, 0.8337, 0.9597], ["O", 0.8282, 0.1142, 0.9558], ["O", 0.8229, 0.0236, 0.7809], ["Ta", 0.2187, 0.7732, 0.8099], ["Hf", 0.7697, 0.8575, 0.8144], ["N", 0.005, 0.6884, 0.725], ["O", 0.6735, 0.9895, 0.824], ["O", 0.3076, 0.5486, 0.9061], ["O", 0.8305, 0.3807, 0.7899], ["O", 0.99, 0.4999, 0.9599], ["N", 0.0904, 0.2969, 0.9027], ["O", 0.0468, 0.3102, 0.786], ["O", 0.1527, 0.3311, 0.9597], ["O", 0.4428, 0.2508, 0.7857], ["O", 0.6761, 0.7482, 0.9037], ["Hf", 0.2936, 0.4008, 0.8791], ["O", 0.6759, 0.3916, 0.9568], ["Hf", 0.322, 0.1978, 0.7472], ["Hf", 0.353, 0.4403, 0.7042], ["Hf", 0.6419, 0.6026, 0.8731], ["O", 0.1846, 0.3535, 0.6726], ["O", 0.7065, 0.4782, 0.8961], ["O", 0.4088, 0.8328, 0.7902], ["O", 0.2797, 0.5231, 0.8446], ["Hf", 0.4878, 0.6519, 0.9323], ["N", 0.4853, 0.3969, 0.7299], ["Hf", 0.1072, 0.9966, 0.8187], ["O", 0.9425, 0.9911, 0.8418], ["O", 0.4663, 0.9808, 0.9595], ["O", 0.3317, 0.6677, 0.6725]]}, "structure_after_r2scan": {"lattice_angstrom": [[9.567, 5.524, 0.0], [-9.567, 5.524, 0.0], [0.0, 0.0, 44.469]], "sites_fractional": [["Ga", 0.001, 0.4971, 0.6289], ["Ga", 0.1676, 0.8341, 0.6298], ["Ga", 0.9988, 0.9967, 0.6307], ["Ga", 0.1694, 0.3326, 0.63], ["Ga", 0.3312, 0.6634, 0.6304], ["Ga", 0.3336, 0.165, 0.6321], ["Ga", 0.5012, 0.4978, 0.6305], ["Ga", 0.6688, 0.8336, 0.6317], ["Ga", 0.5025, 0.0003, 0.6316], ["Ga", 0.6645, 0.3272, 0.6312], ["Ga", 0.8331, 0.6637, 0.6308], ["Ga", 0.8328, 0.1681, 0.6317], ["N", 0.1676, 0.6664, 0.6158], ["N", 0.3364, 0.9996, 0.6166], ["N", 0.1667, 0.1643, 0.6171], ["N", 0.3358, 0.4996, 0.6165], ["N", 0.5008, 0.8321, 0.6178], ["N", 0.4998, 0.3315, 0.6166], ["N", 0.6667, 0.6666, 0.6169], ["N", 0.832, 0.0001, 0.6169], ["N", 0.6648, 0.1638, 0.616], ["N", 0.832, 0.4962, 0.6169], ["N", 0.9992, 0.8293, 0.6161], ["N", 0.0028, 0.3314, 0.6156], ["Ga", 0.167, 0.667, 0.5723], ["Ga", 0.3344, 0.0005, 0.5728], ["Ga", 0.1669, 0.1662, 0.5729], ["Ga", 0.3338, 0.5, 0.5725], ["Ga", 0.5006, 0.8338, 0.5731], ["Ga", 0.4999, 0.3327, 0.5729], ["Ga", 0.6667, 0.667, 0.5728], ["Ga", 0.833, 0.0003, 0.573], ["Ga", 0.6664, 0.1663, 0.5726], ["Ga", 0.8328, 0.4994, 0.5727], ["Ga", 0.9998, 0.8327, 0.5725], ["Ga", 0.0002, 0.3325, 0.5723], ["N", 0.0, 0.5, 0.5582], ["N", 0.1667, 0.8333, 0.5582], ["N", 0.0, 0.0, 0.5582], ["N", 0.1667, 0.3333, 0.5582], ["N", 0.3333, 0.6667, 0.5582], ["N", 0.3333, 0.1667, 0.5582], ["N", 0.5, 0.5, 0.5582], ["N", 0.6667, 0.8333, 0.5582], ["N", 0.5, 0.0, 0.5582], ["N", 0.6667, 0.3333, 0.5582], ["N", 0.8333, 0.6667, 0.5582], ["N", 0.8333, 0.1667, 0.5582], ["Ga", 0.0, 0.5, 0.5141], ["Ga", 0.1667, 0.8333, 0.5141], ["Ga", 0.0, 0.0, 0.5141], ["Ga", 0.1667, 0.3333, 0.5141], ["Ga", 0.3333, 0.6667, 0.5141], ["Ga", 0.3333, 0.1667, 0.5141], ["Ga", 0.5, 0.5, 0.5141], ["Ga", 0.6667, 0.8333, 0.5141], ["Ga", 0.5, 0.0, 0.5141], ["Ga", 0.6667, 0.3333, 0.5141], ["Ga", 0.8333, 0.6667, 0.5141], ["Ga", 0.8333, 0.1667, 0.5141], ["N", 0.1667, 0.6667, 0.4997], ["N", 0.3333, 1.0, 0.4997], ["N", 0.1667, 0.1667, 0.4997], ["N", 0.3333, 0.5, 0.4997], ["N", 0.5, 0.8333, 0.4997], ["N", 0.5, 0.3333, 0.4997], ["N", 0.6667, 0.6667, 0.4997], ["N", 0.8333, 1.0, 0.4997], ["N", 0.6667, 0.1667, 0.4997], ["N", 0.8333, 0.5, 0.4997], ["N", 0.0, 0.8333, 0.4997], ["N", 1.0, 0.3333, 0.4997], ["Ga", 0.1667, 0.6667, 0.4557], ["Ga", 0.3333, 1.0, 0.4557], ["Ga", 0.1667, 0.1667, 0.4557], ["Ga", 0.3333, 0.5, 0.4557], ["Ga", 0.5, 0.8333, 0.4557], ["Ga", 0.5, 0.3333, 0.4557], ["Ga", 0.6667, 0.6667, 0.4557], ["Ga", 0.8333, 1.0, 0.4557], ["Ga", 0.6667, 0.1667, 0.4557], ["Ga", 0.8333, 0.5, 0.4557], ["Ga", 0.0, 0.8333, 0.4557], ["Ga", 1.0, 0.3333, 0.4557], ["N", 0.0, 0.5, 0.4413], ["N", 0.1667, 0.8333, 0.4413], ["N", 0.0, 0.0, 0.4413], ["N", 0.1667, 0.3333, 0.4413], ["N", 0.3333, 0.6667, 0.4413], ["N", 0.3333, 0.1667, 0.4413], ["N", 0.5, 0.5, 0.4413], ["N", 0.6667, 0.8333, 0.4413], ["N", 0.5, 0.0, 0.4413], ["N", 0.6667, 0.3333, 0.4413], ["N", 0.8333, 0.6667, 0.4413], ["N", 0.8333, 0.1667, 0.4413], ["Ga", 0.0, 0.5, 0.3973], ["Ga", 0.1667, 0.8333, 0.3973], ["Ga", 0.0, 0.0, 0.3973], ["Ga", 0.1667, 0.3333, 0.3973], ["Ga", 0.3333, 0.6667, 0.3973], ["Ga", 0.3333, 0.1667, 0.3973], ["Ga", 0.5, 0.5, 0.3973], ["Ga", 0.6667, 0.8333, 0.3973], ["Ga", 0.5, 0.0, 0.3973], ["Ga", 0.6667, 0.3333, 0.3973], ["Ga", 0.8333, 0.6667, 0.3973], ["Ga", 0.8333, 0.1667, 0.3973], ["N", 0.1667, 0.6667, 0.3829], ["N", 0.3333, 1.0, 0.3829], ["N", 0.1667, 0.1667, 0.3829], ["N", 0.3333, 0.5, 0.3829], ["N", 0.5, 0.8333, 0.3829], ["N", 0.5, 0.3333, 0.3829], ["N", 0.6667, 0.6667, 0.3829], ["N", 0.8333, 1.0, 0.3829], ["N", 0.6667, 0.1667, 0.3829], ["N", 0.8333, 0.5, 0.3829], ["N", 0.0, 0.8333, 0.3829], ["N", 1.0, 0.3333, 0.3829], ["H", 0.3333, 1.0, 0.36], ["H", 0.1667, 0.1667, 0.36], ["H", 0.3333, 0.5, 0.36], ["H", 0.5, 0.8333, 0.36], ["H", 0.6667, 0.6667, 0.36], ["H", 0.6667, 0.1667, 0.36], ["H", 0.8333, 0.5, 0.36], ["H", 0.0, 0.8333, 0.36], ["H", 1.0, 0.3333, 0.36], ["Ga", 0.9997, 0.5022, 0.0015], ["Ga", 0.1665, 0.8347, 0.0014], ["Ga", 0.0046, 0.0031, 0.0025], ["Ga", 0.1661, 0.3358, 0.0016], ["Ga", 0.3318, 0.6678, 0.9986], ["Ga", 0.3298, 0.1703, 0.0002], ["Ga", 0.4992, 0.5015, 0.0011], ["Ga", 0.6626, 0.8325, 0.0001], ["Ga", 0.4969, 0.0004, 0.9994], ["Ga", 0.668, 0.3398, 0.999], ["Ga", 0.8371, 0.6733, 0.9998], ["Ga", 0.8318, 0.1606, 0.9962], ["N", 0.1664, 0.6678, 0.0151], ["N", 0.3318, 0.0046, 0.0145], ["N", 0.167, 0.1717, 0.016], ["N", 0.3326, 0.5018, 0.0148], ["N", 0.4987, 0.8347, 0.0147], ["N", 0.5007, 0.3345, 0.0143], ["N", 0.6685, 0.6683, 0.0141], ["N", 0.8329, 0.998, 0.0139], ["N", 0.6687, 0.1702, 0.0117], ["N", 0.833, 0.5042, 0.0143], ["N", 0.001, 0.8351, 0.0156], ["N", 0.9946, 0.3304, 0.0136], ["Ga", 0.1674, 0.667, 0.0585], ["Ga", 0.3334, 0.0009, 0.0582], ["Ga", 0.1674, 0.1677, 0.0592], ["Ga", 0.3332, 0.5007, 0.0584], ["Ga", 0.4995, 0.8332, 0.0581], ["Ga", 0.5002, 0.3333, 0.0582], ["Ga", 0.6674, 0.6673, 0.0582], ["Ga", 0.8329, 0.9999, 0.058], ["Ga", 0.6674, 0.1673, 0.057], ["Ga", 0.833, 0.5007, 0.0582], ["Ga", 0.0001, 0.8331, 0.0589], ["Ga", 0.9985, 0.332, 0.0579], ["N", 0.0, 0.5, 0.0728], ["N", 0.1667, 0.8333, 0.0728], ["N", 0.0, 0.0, 0.0728], ["N", 0.1667, 0.3333, 0.0728], ["N", 0.3333, 0.6667, 0.0728], ["N", 0.3333, 0.1667, 0.0728], ["N", 0.5, 0.5, 0.0728], ["N", 0.6667, 0.8333, 0.0728], ["N", 0.5, 0.0, 0.0728], ["N", 0.6667, 0.3333, 0.0728], ["N", 0.8333, 0.6667, 0.0728], ["N", 0.8333, 0.1667, 0.0728], ["Ga", 0.0, 0.5, 0.1168], ["Ga", 0.1667, 0.8333, 0.1168], ["Ga", 0.0, 0.0, 0.1168], ["Ga", 0.1667, 0.3333, 0.1168], ["Ga", 0.3333, 0.6667, 0.1168], ["Ga", 0.3333, 0.1667, 0.1168], ["Ga", 0.5, 0.5, 0.1168], ["Ga", 0.6667, 0.8333, 0.1168], ["Ga", 0.5, 0.0, 0.1168], ["Ga", 0.6667, 0.3333, 0.1168], ["Ga", 0.8333, 0.6667, 0.1168], ["Ga", 0.8333, 0.1667, 0.1168], ["N", 0.1667, 0.6667, 0.1312], ["N", 0.3333, 1.0, 0.1312], ["N", 0.1667, 0.1667, 0.1312], ["N", 0.3333, 0.5, 0.1312], ["N", 0.5, 0.8333, 0.1312], ["N", 0.5, 0.3333, 0.1312], ["N", 0.6667, 0.6667, 0.1312], ["N", 0.8333, 1.0, 0.1312], ["N", 0.6667, 0.1667, 0.1312], ["N", 0.8333, 0.5, 0.1312], ["N", 0.0, 0.8333, 0.1312], ["N", 1.0, 0.3333, 0.1312], ["Ga", 0.1667, 0.6667, 0.1752], ["Ga", 0.3333, 1.0, 0.1752], ["Ga", 0.1667, 0.1667, 0.1752], ["Ga", 0.3333, 0.5, 0.1752], ["Ga", 0.5, 0.8333, 0.1752], ["Ga", 0.5, 0.3333, 0.1752], ["Ga", 0.6667, 0.6667, 0.1752], ["Ga", 0.8333, 1.0, 0.1752], ["Ga", 0.6667, 0.1667, 0.1752], ["Ga", 0.8333, 0.5, 0.1752], ["Ga", 0.0, 0.8333, 0.1752], ["Ga", 1.0, 0.3333, 0.1752], ["N", 0.0, 0.5, 0.1896], ["N", 0.1667, 0.8333, 0.1896], ["N", 0.0, 0.0, 0.1896], ["N", 0.1667, 0.3333, 0.1896], ["N", 0.3333, 0.6667, 0.1896], ["N", 0.3333, 0.1667, 0.1896], ["N", 0.5, 0.5, 0.1896], ["N", 0.6667, 0.8333, 0.1896], ["N", 0.5, 0.0, 0.1896], ["N", 0.6667, 0.3333, 0.1896], ["N", 0.8333, 0.6667, 0.1896], ["N", 0.8333, 0.1667, 0.1896], ["Ga", 0.0, 0.5, 0.2336], ["Ga", 0.1667, 0.8333, 0.2336], ["Ga", 0.0, 0.0, 0.2336], ["Ga", 0.1667, 0.3333, 0.2336], ["Ga", 0.3333, 0.6667, 0.2336], ["Ga", 0.3333, 0.1667, 0.2336], ["Ga", 0.5, 0.5, 0.2336], ["Ga", 0.6667, 0.8333, 0.2336], ["Ga", 0.5, 0.0, 0.2336], ["Ga", 0.6667, 0.3333, 0.2336], ["Ga", 0.8333, 0.6667, 0.2336], ["Ga", 0.8333, 0.1667, 0.2336], ["N", 0.1667, 0.6667, 0.248], ["N", 0.3333, 1.0, 0.248], ["N", 0.1667, 0.1667, 0.248], ["N", 0.3333, 0.5, 0.248], ["N", 0.5, 0.8333, 0.248], ["N", 0.5, 0.3333, 0.248], ["N", 0.6667, 0.6667, 0.248], ["N", 0.8333, 1.0, 0.248], ["N", 0.6667, 0.1667, 0.248], ["N", 0.8333, 0.5, 0.248], ["N", 0.0, 0.8333, 0.248], ["N", 1.0, 0.3333, 0.248], ["H", 0.3333, 1.0, 0.271], ["H", 0.1667, 0.1667, 0.271], ["H", 0.3333, 0.5, 0.271], ["H", 0.5, 0.8333, 0.271], ["H", 0.6667, 0.6667, 0.271], ["H", 0.6667, 0.1667, 0.271], ["H", 0.8333, 0.5, 0.271], ["H", 0.0, 0.8333, 0.271], ["H", 1.0, 0.3333, 0.271], ["O", 0.0525, 0.0141, 0.9621], ["Hf", 0.7064, 0.2917, 0.8842], ["Ta", 0.1285, 0.1763, 0.9314], ["O", 0.5128, 0.9993, 0.6752], ["Hf", 0.4843, 0.3319, 0.9322], ["O", 0.8736, 0.6965, 0.9577], ["O", 0.4968, 0.5069, 0.9597], ["Hf", 0.0343, 0.8598, 0.931], ["O", 0.8039, 0.6479, 0.6724], ["O", 0.327, 0.8187, 0.7175], ["O", 0.0002, 0.6515, 0.7839], ["O", 0.2012, 0.9972, 0.7297], ["Hf", 0.5661, 0.5763, 0.76], ["N", 0.3165, 0.6553, 0.9565], ["Hf", 0.3402, 0.3131, 0.8149], ["N", 0.4909, 0.1522, 0.7292], ["O", 0.1477, 0.2583, 0.8419], ["Hf", 0.3462, 0.095, 0.8818], ["O", 0.9273, 0.8513, 0.792], ["O", 0.0259, 0.4998, 0.67], ["O", 0.9353, 0.9356, 0.7341], ["O", 0.484, 0.8373, 0.9066], ["Hf", 0.6211, 0.2997, 0.7632], ["Hf", 0.1153, 0.7266, 0.8749], ["O", 0.4616, 0.4243, 0.8496], ["N", 0.3214, 0.8073, 0.847], ["Ta", 0.7232, 0.1964, 0.8224], ["Hf", 0.4058, 0.6465, 0.8104], ["O", 0.8863, 0.203, 0.7293], ["O", 0.714, 0.6514, 0.7255], ["N", 0.2806, 0.2152, 0.9031], ["Hf", 0.9522, 0.1338, 0.8711], ["O", 0.1889, 0.2674, 0.7292], ["O", 0.1987, 0.5932, 0.7977], ["O", 0.7114, 0.3626, 0.84], ["O", 0.6201, 0.9645, 0.7278], ["Hf", 0.0366, 0.8437, 0.7541], ["O", 0.7657, 0.6645, 0.8366], ["O", 0.6878, 0.5071, 0.7815], ["O", 0.1605, 0.1357, 0.783], ["O", 0.9679, 0.958, 0.6702], ["Hf", 0.7624, 0.9578, 0.9265], ["N", 0.9661, 0.0089, 0.9105], ["O", 0.5656, 0.7373, 0.8466], ["O", 0.7462, 0.0406, 0.887], ["N", 0.8882, 0.2527, 0.8445], ["O", 0.6523, 0.3161, 0.6728], ["Hf", 0.6605, 0.4729, 0.6987], ["Hf", 0.8482, 0.5247, 0.9329], ["O", 0.4987, 0.4817, 0.6727], ["Hf", 0.9905, 0.1501, 0.758], ["O", 0.0158, 0.5593, 0.8404], ["N", 0.6012, 0.7524, 0.7841], ["Hf", 0.0804, 0.409, 0.8237], ["Hf", 0.8289, 0.8243, 0.6967], ["O", 0.8812, 0.3837, 0.9092], ["O", 0.287, 0.1152, 0.8393], ["O", 0.2009, 0.9144, 0.7862], ["Ta", 0.9499, 0.5115, 0.7481], ["Hf", 0.6862, 0.173, 0.7039], ["O", 0.324, 0.2089, 0.9595], ["Hf", 0.1479, 0.6692, 0.6975], ["Hf", 0.4875, 0.801, 0.7002], ["N", 0.5235, 0.1982, 0.9063], ["Hf", 0.5314, 0.8975, 0.8632], ["N", 0.0864, 0.4922, 0.7272], ["Hf", 0.3253, 0.83, 0.935], ["Hf", 0.1155, 0.4648, 0.93], ["O", 0.3326, 0.147, 0.6726], ["Hf", 0.0105, 0.3286, 0.6943], ["Hf", 0.344, 0.0099, 0.6985], ["O", 0.5782, 0.1107, 0.8544], ["O", 0.48, 0.4811, 0.9042], ["O", 0.6416, 0.8122, 0.9585], ["N", 0.2158, 0.9107, 0.902], ["N", 0.3868, 0.4772, 0.7882], ["O", 0.1832, 0.8353, 0.6711], ["O", 0.448, 0.6282, 0.7244], ["N", 0.768, 0.3859, 0.7274], ["N", 0.8296, 0.1966, 0.6727], ["Hf", 0.8413, 0.5492, 0.8155], ["O", 0.6613, 0.8241, 0.6752], ["O", 0.9447, 0.6969, 0.9014], ["Hf", 0.6039, 0.9407, 0.7727], ["O", 0.087, 0.8168, 0.8363], ["O", 0.1487, 0.64, 0.9095], ["O", 0.6285, 0.1334, 0.7825], ["O", 0.162, 0.8296, 0.9597], ["O", 0.8253, 0.1104, 0.9559], ["O", 0.8169, 0.0169, 0.7809], ["Ta", 0.2155, 0.7706, 0.8091], ["Hf", 0.764, 0.8503, 0.8145], ["N", 0.0, 0.6816, 0.7255], ["O", 0.6655, 0.9835, 0.824], ["O", 0.3011, 0.5378, 0.9071], ["O", 0.8257, 0.3767, 0.7901], ["O", 0.9866, 0.4983, 0.9599], ["N", 0.0838, 0.2896, 0.9019], ["O", 0.0389, 0.3037, 0.7865], ["O", 0.1454, 0.3263, 0.9594], ["O", 0.4363, 0.2466, 0.7854], ["O", 0.6706, 0.743, 0.9038], ["Hf", 0.2884, 0.3942, 0.8792], ["O", 0.6713, 0.387, 0.9572], ["Hf", 0.3163, 0.1929, 0.747], ["Hf", 0.3492, 0.438, 0.7043], ["Hf", 0.6372, 0.5967, 0.8732], ["O", 0.1809, 0.3482, 0.6724], ["O", 0.7042, 0.4733, 0.8962], ["O", 0.4033, 0.829, 0.7896], ["O", 0.2736, 0.5152, 0.8447], ["Hf", 0.4831, 0.6458, 0.9323], ["N", 0.4808, 0.3933, 0.7298], ["Hf", 0.1009, 0.9904, 0.8185], ["O", 0.9364, 0.9832, 0.842], ["O", 0.4643, 0.977, 0.9595], ["O", 0.3295, 0.6624, 0.6725]]}, "definitions": "The barrier for holes is the channel's valence edge less the insulator's, and that for electrons is the insulator's conduction edge less the channel's. By our own rule, the glass's valence edge passes over one filled level for every 20 anions, which in oxides usually puts it 0.2 to 0.7 eV under the highest, and with nitrogen can put it further. Its conduction edge passes over up to as many empty levels that are spread over fewer than ten atoms.", "run_times": ["r²SCAN and HSE06 on the channel's crystal (4 atoms): 11 s on 16 vCPUs (Intel Xeon).", "melt, quench and vibrations of the glass with PET-MAD, 6 runs (100 atoms): 793 to 1,960 s each on 4 vCPUs (AMD EPYC, Intel Xeon).", "r²SCAN relaxation of the glass in the DFT code, 6 runs (100 atoms): 188 to 767 s each on 16 vCPUs (AMD EPYC).", "levels of the glass in the DFT code, once with HSE06 and twice with dielectric-dependent PBE0, 6 runs (100 atoms): 461 to 611 s each on 16 vCPUs (AMD EPYC, Intel Xeon).", "melt and quench of the insulator on the channel with PET-MAD, 10 runs (285 atoms): 1,382 to 2,655 s each on 16 vCPUs (AMD EPYC).", "r²SCAN relaxation of the stack in the DFT code, 10 runs (375 atoms): 460 to 937 s each on 16 vCPUs (AMD EPYC, Intel Xeon)."]}